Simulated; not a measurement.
{"formula": "CsSeCN", "space_group": "Pnma", "property": "relaxed structure and formation energy", "method": {"name": "r²SCAN+rVV10", "program": "dft", "known_error": "On compounds with a large volume per atom in our tests, it missed measured formation enthalpies by 0.06 eV per atom and volumes by 1.7% on average. Its competing phases and elements may have used one too. Put on one zero, their energies agreed within 0.13 meV per atom in nine of ten, but about one magnetic run in fifty ended in another state."}, "notes": ["A learned potential took the relaxation's first steps, and DFT finished it. No distortion of lower symmetry was looked for, except any that an order of spins or orbitals brings, so the crystal may be unstable against one.", "The hull is built from a list of measured and predicted phases of these elements, in the same method. Most of those were relaxed by a learned potential and then loosely by DFT, which in a few left the potential's cell as it was.", "Our list of phases has no other structure of this formula, so none was compared.", "The gap in r²SCAN+rVV10 is typically 20 to 30% too narrow, by our tests."], "values": {"formation_energy_eV_per_atom": -0.476, "energy_above_hull_meV_per_atom": 125, "cohesive_energy_eV_per_atom": 4.47, "band_gap_eV": 4.22, "gap_is_direct": true, "least_direct_gap_eV": 4.22, "density_g_per_cm3": 3.66, "volume_Å3_per_atom": 27.01, "magnetic_order": "none", "dimensions_of_bonding": 3, "is_polar": false, "nearest_neighbours_Å": {"C–N": 1.18, "C–Se": 1.79, "Cs–N": 3.16}, "neighbours": {"Cs": "4 N (1 at 3.16, 1 at 3.18 and 2 at 3.39 Å), 3 C (2 at 3.38 and 1 at 3.75 Å) and 4 Se (1 at 3.77, 1 at 3.81 and 2 at 3.88 Å) [2 more Se at 4.05 Å]", "C": "1 N at 1.18 Å, 1 Se at 1.79 Å (N–C–Se 178°) and 2 Cs at 3.38 Å", "N": "1 C at 1.18 Å and 4 Cs (1 at 3.16, 1 at 3.18 and 2 at 3.39 Å)", "Se": "1 C at 1.79 Å and 4 Cs (1 at 3.77, 1 at 3.81 and 2 at 3.88 Å)"}, "lowest_mixture_of_other_formulas": [{"formula": "Cs2Se2", "space_group": "Pbam", "share_of_atoms": 0.5, "formation_energy_eV_per_atom": -1.179, "structure_is_by_analogy": true}, {"formula": "N2", "space_group": "P4_2/mnm", "share_of_atoms": 0.25, "formation_energy_eV_per_atom": -0.047, "structure_is_from": "the Materials Project"}, {"formula": "C", "share_of_atoms": 0.25}], "energy_above_that_mixture_meV_per_atom": 125}, "structure": {"cell": {"a": 8.086, "b": 6.3, "c": 8.483}, "sites": [["Cs", "4c", 0.1803, 0.25, 0.1147], ["C", "4c", 0.1828, 0.25, 0.5564], ["N", "4c", 0.2968, 0.25, 0.4703], ["Se", "4c", 0.0156, 0.25, 0.6939]], "relaxed_in": "r²SCAN+rVV10", "before_relaxation": {"source": "a calculated one from the Open Quantum Materials Database", "space_group": "Pnma", "cell": {"a": 8.159, "b": 6.387, "c": 8.518}, "sites": [["Cs", "4c", 0.1806, 0.25, 0.1126], ["C", "4c", 0.1833, 0.25, 0.5562], ["N", "4c", 0.2975, 0.25, 0.4693], ["Se", "4c", 0.0158, 0.25, 0.6931]]}}, "notes_on_the_results": {"notes": ["The formation energy is relative to bcc Cs, graphite, N₂ molecules and trigonal Se.", "No moments survive from a start with parallel spins.", "The band gap is direct, at a point near k = (0, 0.24, 0.49). The valence bands are as high at a point near k = (0, 0, 0.33), to within 0.01 eV. Here k is in the reciprocal axes of the conventional cell."]}, "run_times": {"relaxation_and_ground_state": ["r²SCAN+rVV10 single point (16 atoms, 24 k-points, spin-polarised): 30 s on 4 vCPUs (Intel Xeon).", "r²SCAN+rVV10 single point (16 atoms, 96 k-points): 12 s on 16 vCPUs (AMD EPYC).", "r²SCAN+rVV10 relaxation (16 atoms, 24 k-points, 6 steps): 11 s on 16 vCPUs (AMD EPYC).", "r²SCAN+rVV10 single point with band energies, 3 runs (16 atoms, 24 k-points): from 7 s (bands at 28 k-points) to 12 s (bands at 58 k-points) on 16 vCPUs (AMD EPYC), summing to 27 s.", "r²SCAN+rVV10 single point with band energies (16 atoms, 24 k-points, bands at 10 k-points): 13 s on 4 vCPUs (AMD EPYC).", "Together these used 16 vCPU-minutes."]}}